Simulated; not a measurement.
{"fragment": "cyclo[C(CH2CH2)CH(O)CHCHCHCH]", "formula": "C8H9O", "face": "Ru(10-11)", "about": "Part of a network of reactions for the thermal atomic layer deposition of Ru on itself. The slab was cut from the crystal at rev-vdW-DF2's lattice (a = 2.711, c = 4.276 Å), and is 6.5 Å thick, with its lowest 50% of atoms held. In rev-vdW-DF2 its surface energy is 10% above that of the lowest face that was tried, (0001). In rev-vdW-DF2's tests of this slab with Cl, CO and an adatom, a finer k-mesh than the energies' moved an energy of adsorption by up to 0.02 eV (1.0%), a wider cell (where the site was the same) by 0.008 eV (0.4%), and more held layers by 0.09 eV (4.8%), where the percentages are of those energies' mean size.", "method": "Plane-wave PAW DFT. rev-vdW-DF2 made the structures and vibrations, from starts that learned potentials proposed, and r²SCAN+rVV10, optB88-vdW and RPBE are single points on those structures. optB88-vdW is close kin to rev-vdW-DF2, so their agreement shows little, and RPBE has no dispersion, so it binds large fragments too weakly. A star marks what is adsorbed. Each fragment is alone in its cell on a clean face, where a film that grows is crowded and rough. Energies are electronic, with no zero-point energy unless they say so. The slab is Ru56, with its lowest 28 atoms held, in a cell of 0.93 nm² by 22.5 Å, with a dipole correction. Its k-mesh is 2×2 shifted for structures and 3×3 for energies, which are extrapolated from a Gaussian smearing of 0.2 eV. Each energy had a search for lower electronic states. rev-vdW-DF2's also tested for a magnet, and the other methods have spin only where it found one. Free molecules and solids were relaxed in rev-vdW-DF2 too, in cells and meshes of their own, and each method has one cutoff for them and the slab. Atoms count as bonded within 1.22 times the sum of their covalent radii plus 0.1 Å, and hollows of different stacking aren't told apart. Wavenumbers are with the slab held still, so by the reduced mass the stretch of a bond to one of its atoms is too low, by up to about half where that atom is much the lighter.", "search": "The learned potential PET-MAD relaxed 112 starts, which were made by docking it at random sites. It then tried 96 changes to the lowest. Another learned potential relaxed 144 more starts. DFT relaxed 5 of the proposed structures.", "known_errors": ["Against 9 binding energies of H, O and small molecules on Ru, Rh and Ir, derived from measurements, the mean absolute error was 0.33 eV (29% of the mean size) in rev-vdW-DF2, 0.49 (43%) in r²SCAN+rVV10, 0.33 (29%) in optB88-vdW and 0.29 (25%) in RPBE. In rev-vdW-DF2, all of them were too strong. RPBE's error is mostly that of NH₃ and two alkanes, which it binds too weakly or not at all. In rev-vdW-DF2, 7 differences between them of over 0.2 eV (0.61 on average) were 25% off, and 100% had the right sign. So rev-vdW-DF2 missed our pass mark (0.2 eV and 25%, with differences under 50% off and 85% right in sign). Trends between faces are barely tested. No measured case had a halogen, a precursor or a large ligand, or was on Mo or a compound.", "A random 75 early fragments were searched again, about three times as hard and from another seed. In rev-vdW-DF2 that found a state over 0.1 eV lower (3% of a mean formation energy) in 6 of them, by at most 0.8 eV. The larger ones among them had had about 50 to 65 starts on PET-MAD, where later ones have 112."], "first_starts_that_became_something_else_on_PET-MAD": {"cyclo[C(CH2CH2)C(O)CHCHCHCH]* + H*": 19, "[O][CH]1[CH][CH][CH][CH][C]12[CH2][CH2]2*": 11, "CH2CH2CCHCHCHCHCHO*": 5, "cyclo[C(CH2CH2)CCHCHCHCH(O)]* + H*": 4, "others": 24}, "formation_energy_eV": {"reaction": "8 CH4(g) + H2O(g) → cyclo[C(CH2CH2)CH(O)CHCHCHCH]* + 12.5 H2(g)", "rev-vdW-DF2": 5.55, "r²SCAN+rVV10": 6.2, "optB88-vdW": 5.7, "RPBE": 9.36, "range": "3.81 eV, 57% of their mean size (0.65 eV without RPBE)", "signs": "agree"}, "in_rev-vdW-DF2": {"bonded": "C to 2 Ru (×2); H to 1 Ru; C to 1 Ru (×4); O to 2 Ru", "bonds_to_the_slab_Å": {"C1–Ru(s)": [2.16, 2.31], "H2–Ru(s)": [1.91], "C7–Ru(s)": [2.18], "C8–Ru(s)": [2.32], "C10–Ru(s)": [2.13], "C12–Ru(s)": [2.52, 2.53], "C14–Ru(s)": [2.15], "O18–Ru(s)": [2.09, 2.1]}, "own_bonds_Å": {"C1–H2": 1.17, "C1–C4": 1.53, "C4–C7": 1.53, "C7–C8": 1.45, "C8–C10": 1.46, "C10–C12": 1.44, "C12–C14": 1.44, "C7–C16": 1.52, "C14–C16": 1.51, "C16–O18": 1.46}, "bader_charge_e": -1.21, "bader_charges_e": {"C1": -0.27, "C4": 0.05, "C7": -0.11, "C8": -0.15, "C10": -0.12, "C12": -0.12, "C14": -0.13, "C16": 0.46, "O18": -0.96}, "work_function_eV": {"clean": 5.2, "with_it": 4.07}, "d_band_centre_of_the_bonded_atoms_when_clean_eV": -1.38, "largest_move_of_a_slab_atom_Å": 0.1, "wavenumbers_cm-1": "82 116 155 264 277 290 304 347 369 376 402 447 479 499 513 556 570 624 729 748 781 819 856 869 896 908 928 963 974 1028 1071 1085 1114 1135 1185 1226 1236 1254 1287 1310 1340 1366 1384 1386 1415 2238 2804 2829 2858 2899 2941 2972 3017 3058", "poses_and_their_eV_above_it_on_the_structures_mesh": [["C to 2 Ru (×2); H to 1 Ru; C to 1 Ru (×4); O to 2 Ru", 0.0], ["C to 1 Ru (×6); O to 2 Ru", 0.22], ["C to 2 Ru (×3); H to 1 Ru; C to 1 Ru (×3); O to 2 Ru", 0.24], ["C to 2 Ru (×2); H to 1 Ru; C to 1 Ru (×4); O to 2 Ru", 0.26], ["C to 1 Ru (×4); C to 2 Ru (×2); O to 2 Ru", 0.4]], "structure_Å": "C1 0.00 0.00 1.72; H2 1.10 0.39 1.66; H3 -0.42 0.82 2.33; C4 0.01 -1.30 2.52; H5 -1.04 -1.59 2.71; H6 0.45 -1.11 3.52; C7 0.74 -2.50 1.92; C8 2.19 -2.47 1.90; H9 2.67 -1.52 2.19; C10 3.01 -3.67 2.08; H11 3.96 -3.58 2.61; C12 2.36 -4.95 2.00; H13 2.92 -5.83 2.34; C14 0.92 -5.05 1.91; H15 0.50 -5.98 2.30; C16 0.09 -3.83 2.26; H17 -0.15 -3.85 3.35; O18 -1.20 -3.91 1.60; Ru(s) 1.22 0.20 -0.24; Ru(s) -1.41 0.18 0.09; Ru(s) 1.23 -2.50 -0.21; Ru(s) 3.52 -3.90 0.02; Ru(s) 1.19 -5.26 -0.21; Ru(s) -1.47 -2.53 0.04; Ru(s) -1.46 -5.29 0.05"}, "run_times": ["a search for a fragment's poses with the learned potential PET-MAD (74 atoms): 758 s on 16 vCPUs (Intel Xeon).", "relaxations with a learned potential, and not DFT (74 atoms): 27 s on one shared H100.", "rev-vdW-DF2 relaxation of a slab, 6 runs (56 to 74 atoms): 27 to 273 s each on 16 vCPUs (AMD EPYC, Intel Xeon).", "rev-vdW-DF2 single point on a slab, with a search for lower electronic states, 3 runs (56 to 74 atoms): 19 to 556 s each on 16 vCPUs (AMD EPYC, Intel Xeon).", "r²SCAN+rVV10 single point on a slab, with a search for lower electronic states, 2 runs (56 to 74 atoms): 134 to 257 s each on 16 vCPUs (AMD EPYC, Intel Xeon).", "optB88-vdW single point on a slab, with a search for lower electronic states, 2 runs (56 to 74 atoms): 45 to 70 s each on 16 vCPUs (AMD EPYC, Intel Xeon).", "RPBE single point on a slab, with a search for lower electronic states, 2 runs (56 to 74 atoms): 38 to 65 s each on 16 vCPUs (AMD EPYC, Intel Xeon).", "rev-vdW-DF2 force constants of an adsorbate by finite differences in the DFT code, 3 runs (74 atoms): 363 to 767 s each on 16 vCPUs (AMD EPYC, Intel Xeon)."]}